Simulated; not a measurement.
{"formula": "Sc2O2(SeO3)", "space_group": "P2_1/c", "property": "Bader charges", "method": {"name": "r²SCAN, with Bader's analysis of the density", "program": "our DFT code", "known_error": "In our tests on over 100 crystals, our DFT code's and VASP's mean charges of an element differed by 0.01 e in the median, and by about 0.3 e at most, in perchlorates, where our DFT code's match a calculation with all the electrons."}, "notes": ["Sites are numbered by element in the order of the structure's list, and are given only where an element's atoms differ by 0.05 e or more.", "A Bader charge is not an oxidation state: in a salt it's usually smaller, and in an alloy it also counts how the atoms share the space.", "Our own script averages the atoms' charges, and gives any maximum of the density on a bond between two like atoms of a non-metal or metalloid to those atoms.", "The remaining notes are on the crystal's structure and ground state.", "The gap in r²SCAN is typically 20 to 30% too narrow, by our tests."], "values": {"mean_charges_e": {"Sc": 2.12, "Se": 2.13, "O": -1.27}, "charges_of_unlike_sites_e": {"O1": -1.37, "O2": -1.34, "O3": -1.23, "O4": -1.23, "O5": -1.2}, "mean_basin_volumes_Å3": {"Sc": 8.6, "Se": 15.7, "O": 14.9}}, "structure": {"cell": {"a": 7.9, "b": 5.277, "c": 11.22, "beta": 113.14}, "sites": [["Sc", "4e", 0.0191, 0.0453, 0.1503], ["Sc", "4e", 0.1984, 0.0199, 0.4989], ["Se", "4e", 0.4047, 0.109, 0.8346], ["O", "4e", 0.0365, 0.7498, 0.5323], ["O", "4e", 0.1118, 0.6386, 0.8209], ["O", "4e", 0.2584, 0.1394, 0.9145], ["O", "4e", 0.2672, 0.2341, 0.6867], ["O", "4e", 0.4531, 0.6473, 0.1008]], "relaxed_in": "r²SCAN", "starting_structure": "a calculated one from the Materials Cloud three-dimensional crystals database, as copied in the data set Massive Atomic Diversity"}, "ground_state": {"method": "r²SCAN", "program": "our DFT code", "energy_above_hull_meV_per_atom": 0, "magnetic_order": "none"}, "run_times": {"this_property": ["Our DFT code, r²SCAN single point with Bader charges (32 atoms, 96 k-points): 19 s on 16 vCPUs (AMD EPYC)."]}}